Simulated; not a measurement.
{"step": "TiCpCl3* → TiCpCl2* + Cl*", "covered_by": "(Cp)*, 6 in the cell, or 3.3 a nm²", "abbreviations": {"Cp": "cyclopentadienyl, C5H5"}, "face": "C54-TiSi₂(111)", "about": "Part of a network of reactions for the thermal atomic layer deposition of TiSi2 on itself. The slab was cut from the crystal at rev-vdW-DF2's lattice (a = 4.805, b = 8.267, c = 8.541 Å), and is 6.9 Å thick, with its lowest 42% of atoms held and Si outermost. In rev-vdW-DF2 it had the lowest surface energy of 26 endings of 9 low-index faces that aren't polar, each in its smallest cell, at chemical potentials midway between those of the film's equilibria with its two neighbouring solids. In rev-vdW-DF2's tests of this slab with Cl, CO and an adatom, a finer k-mesh than the energies' moved an energy of adsorption by up to 0.01 eV (1.1%), a wider cell (where the site was the same) by 0.006 eV (0.5%), and more held layers by 0.04 eV (3.5%), where the percentages are of those energies' mean size. The film is taken to be this form of the crystal, though it may grow in another, or be amorphous.", "method": "Plane-wave PAW DFT in our DFT code. rev-vdW-DF2 made the structures and vibrations, from starts that learned potentials proposed, and r²SCAN+rVV10, optB88-vdW and RPBE are single points on those structures. optB88-vdW is close kin to rev-vdW-DF2, so their agreement shows little. RPBE has no dispersion, so it binds large fragments too weakly, to the slab and to each other. A star marks what is adsorbed. Energies are electronic, with no zero-point energy unless they say so. PET-MAD ran with D3 dispersion. The slab is Ti32Si64, with its lowest 40 atoms held, in a cell of 1.82 nm² by 30 Å, with a dipole correction. Its k-mesh is 2×2 shifted for structures and 2×2 shifted for energies, which are extrapolated from a Gaussian smearing of 0.2 eV. Each energy had a search for lower electronic states. rev-vdW-DF2's also tested for a magnet, and the other methods have spin only where it found one. In a bond or a structure the slab's atoms are marked (s) and the layer's (l), and z is from the slab's highest atom under the layer alone. Atoms count as bonded within 1.22 times the sum of their covalent radii plus 0.1 Å, and hollows of different stacking aren't told apart. Wavenumbers are with the slab held still, so by the reduced mass the stretch of a bond to one of its atoms is too low, by up to about half where that atom is much the lighter. The layer is held still too, so the stretch of a heavy atom's bond to one of its light atoms can be several times too low. The layer's copies are spectators, and whatever the equation names is added to them. Every structure has that same count, which stay whole on the slab but are arranged anew, and its energy is taken against the layer alone, as its own search arranged it, which needn't be the lowest way. What is added can squeeze the spectators into the rest of a small cell, which can cost more than on a wide face at this coverage. Only a metal atom that is added, bare or in a complex, may bond to spectators, and not if one of its ligands is their like. Any other bond to one counts as another species, and so as another step. Whether such a layer would form, or last at a process's temperature, isn't tested here. Each reactant and product is at its lowest found, in a cell of its own with the whole layer. But TiCpCl3* was sought by landing the free molecule, so a lower form may lie behind a barrier. A path may pass through such a form, and the values still count from the given one.", "the_layer_alone_in_rev-vdW-DF2": {"copies_by_their_bonds": {"C to 1 Si": 5, "C to 1 Si and 1 Ti; H to 1 Ti": 1}}, "search": "The learned potential PET-MAD began 18 scans and 40 guesses with the bonds half made, tried tops in 160 further arrangements of the spectators, and refined the lowest. DFT tried 1 of its lowest paths, and a lower one may exist. Moves between sites, of the spectators too, are taken to be faster than the step.", "known_errors": ["Against 15 barriers of small molecules on Ru, Rh, Ir and NiAl, derived from measurements (three are those of functionals that match molecular beams, one of them RPBE), the mean absolute error was 0.41 eV (46% of the mean size) in rev-vdW-DF2, 0.50 (55%) in r²SCAN+rVV10, 0.35 (39%) in optB88-vdW and 0.16 (18%) in RPBE. On average rev-vdW-DF2 put the 7 from the gas 0.56 eV (77%) too low, the 5 splittings on the surface 0.29 eV (31%) too low and the 3 recombinations 0.28 eV (22%) too high. In rev-vdW-DF2, 29 differences between them of over 0.2 eV (0.87 on average) were 58% off, and 86% had the right sign. So rev-vdW-DF2 missed our pass mark (0.2 eV and 25%, with differences under 50% off and 85% right in sign). RPBE met it. Trends between faces are barely tested. No measured case had a halogen, a precursor or a large ligand, or was on Mo or a silicide.", "In all 26 whole reactions that were checked against tabulated enthalpies (of metal halides, carbonyls and RuO₄), all four methods put the way from the gaseous precursor to the film too far uphill, by a mean 1.6 to 1.9 eV a molecule (47% to 57% of the mean size). Their spread doesn't show this error, and how it's shared among the steps is unknown.", "That check is of clean faces. Among spectators only two values were checked, water's binding among O on Ru and CO's barrier to burning among O on Rh (with 0.44 of a layer, against the measured 0.5), and the mean absolute error was 0.18 eV (20% of the mean size) in rev-vdW-DF2, 0.33 (37%) in r²SCAN+rVV10, 0.18 (21%) in optB88-vdW and 0.27 (30%) in RPBE. These are too few for a pass.", "A lower arrangement may exist. A fragment that is no step's reactant has seldom had such a start.", "It found one for 1 of the 2 that had none.", "In 14 random cases with no spin in the narrower cells, VASP's r²SCAN+rVV10 gave the saddles' heights over their two ends within 0.008 eV of this program's on average (1.0% of their mean size), and 0.04 eV at worst."], "outcome": "On the lowest proposed path DFT couldn't converge this step's saddle, so the barrier is only an estimate, which may be too high or too low. The top is no stationary point: DFT relaxed it with its reacting coordinates held where PET-MAD's path was highest, and with springs on any other bond within the adsorbate that was about to part. Its distances from the slab were held too, as a first relaxation slid away from that point or was otherwise unsound. ", "in_rev-vdW-DF2": {"apart": {"TiCpCl3*": "it lies clear of the slab"}, "at_the_top": {"bonds_to_the_slab_Å": {"Cl13–Si(s)": [2.16]}, "own_bonds_Å": {"Ti1–C2": 2.3, "Ti1–C4": 2.33, "C2–C4": 1.42, "Ti1–C6": 2.35, "C4–C6": 1.42, "Ti1–C8": 2.35, "C6–C8": 1.42, "Ti1–C10": 2.34, "C2–C10": 1.42, "C8–C10": 1.42, "Ti1–Cl12": 2.24, "Ti1–Cl14": 2.24}, "bader_charge_e": -0.72, "bader_charges_e": {"Ti1": 1.61, "C2": -0.17, "C4": -0.14, "C6": -0.14, "C8": -0.15, "C10": -0.13, "Cl12": -0.6, "Cl13": -0.73, "Cl14": -0.61}, "work_function_eV": {"the_layer_alone": 4.22, "with_it": 4.08}, "moment_of_the_cell_μB": 1.0, "wavenumbers_cm-1": "39i 30 33 41 46 53 61 74 78 93 115 121 277 280 304 323 433 437 595 596 789 804 807 830 833 886 899 1006 1008 1052 1054 1123 1247 1355 1356 1420 1425 3134 3135 3145 3151 3158", "to_the_nearest_spectators_Å": ["H7–C(l) 2.60", "Cl12–H(l) 2.77", "H9–C(l) 2.78"], "structure_Å": "Ti1 0.00 0.00 5.27; C2 -1.15 -0.03 7.26; H3 -0.65 -0.31 8.18; C4 -1.84 -0.91 6.38; H5 -1.91 -1.99 6.47; C6 -2.35 -0.14 5.30; H7 -2.88 -0.55 4.44; C8 -2.00 1.22 5.52; H9 -2.22 2.04 4.84; C10 -1.28 1.29 6.74; H11 -0.84 2.19 7.16; Cl12 1.57 1.59 5.13; Cl13 1.61 0.23 1.65; Cl14 0.64 -1.98 4.44; Si(s) 0.56 -0.13 -0.20; C(l) -2.62 -2.34 2.57; H(l) 0.78 4.11 4.29; C(l) -2.53 1.43 2.15"}}, "notes": ["Some of the clean face's values are from a cell of another width.", "The two faces' tops are bound in unlike ways, so their difference includes a change of path.", "In RPBE the reactant lies above the free molecule at this structure, so barriers and rates from that state mean little there."], "run_times": ["a search for a fragment's layers with the learned potential PET-MAD (216 atoms): 9,488 s on 16 vCPUs (AMD EPYC).", "anneals by molecular dynamics, and relaxations with a learned potential, and not DFT (156 atoms): 101 s on one shared H100.", "relaxations with a learned potential, and not DFT (156 atoms): 2 s on one shared H100.", "rev-vdW-DF2 relaxation of a slab in our DFT code, 4 runs (156 atoms): 371 to 689 s each on 16 vCPUs (AMD EPYC).", "rev-vdW-DF2 single point on a slab in our DFT code, with a search for lower electronic states, 4 runs (156 to 170 atoms): 61 to 828 s each on 16 vCPUs (AMD EPYC, Intel Xeon).", "a search for a fragment's poses with the learned potential PET-MAD (110 atoms): 641 s on 16 vCPUs (AMD EPYC).", "a search for a step's saddles with the learned potential PET-MAD, 2 runs (110 to 170 atoms): 1,777 to 6,386 s each on 16 vCPUs (AMD EPYC, Intel Xeon).", "a search for a fragment's poses among spectators with the learned potential PET-MAD (170 atoms): 1,022 s on 16 vCPUs (AMD EPYC).", "rev-vdW-DF2 search for a saddle and its ends in our DFT code, with the learned potential PET-MAD choosing the steps, 2 runs (170 atoms): 4,588 to 4,652 s each on 16 vCPUs (Intel Xeon).", "r²SCAN+rVV10 single point on a slab in our DFT code, with a search for lower electronic states, 2 runs (156 to 170 atoms): 432 to 584 s each on 16 vCPUs (Intel Xeon).", "optB88-vdW single point on a slab in our DFT code, with a search for lower electronic states, 2 runs (156 to 170 atoms): 49 to 779 s each on 16 vCPUs (AMD EPYC, Intel Xeon).", "RPBE single point on a slab in our DFT code, with a search for lower electronic states, 2 runs (156 to 170 atoms): 40 to 549 s each on 16 vCPUs (AMD EPYC, Intel Xeon).", "rev-vdW-DF2 relaxation of a held top in our DFT code, with the learned potential PET-MAD choosing the steps (170 atoms): 952 s on 16 vCPUs (Intel Xeon).", "rev-vdW-DF2 force constants of an adsorbate by finite differences in our DFT code, 3 runs (170 atoms): 940 to 3,574 s each on 16 vCPUs (AMD EPYC, Intel Xeon)."]}